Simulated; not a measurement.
{"formula": "Y2FeIn", "space_group": "P4/mmm", "property": "optical response and colour of a metal", "method": {"name": "r²SCAN", "program": "dft", "known_error": "In our tests on 21 metals, its reflectance near 633 nm missed the measured one by 4 percentage points in the median, but by 19 to 28 in copper, TiN and AuAl₂, and in an earlier test by 38 in VN."}, "notes": ["The spectrum is that of independent particles, without local fields or spin–orbit coupling. The free electrons' damping isn't calculated, but taken as 0.1 eV. The transitions between bands are smeared by 0.1 eV, and their lifetimes, which would smooth peaks and dips, are left out.", "A reflectance is a flat surface's at normal incidence, and the colour is that of its mirror reflection in daylight. They and ε are means over polarisations. The film is free-standing and has that mean ε, and the sunlight is AM1.5G. The sphere is far smaller than the wavelength, and a value for a range is a mean over photon energy.", "These are the figures of the magnetic order that is given, and can change much with that order. The plasma energy and colour can be far off if the moments are false.", "The lowest plasmon is taken as the first energy at which ε₁ rises through zero with an ε₂ under 2, or under 5 if that zero is sharp. The strongest peak of energy loss can lie far higher. Over 8 eV ε₁ often grazes zero, so the plasmon can be many eV wide, and another zero could have counted. Its energy hasn't been tested against measurement.", "The remaining notes are on the crystal's structure and ground state.", "r²SCAN puts the magnetic metals Cr, Fe and Co too low in energy beside many of their compounds, so one that has been made can seem unstable, most of all where that element is among its competing phases.", "r²SCAN can give a metal moments that are too large, or that the real one lacks, and can choose the wrong order."], "values": {"unscreened_plasma_energy_of_free_electrons_eV": 3.87, "least_unscreened_plasma_energy_over_polarisations_eV": 3.0, "polarisation_of_plasmon_and_onset": "across c", "lowest_plasmon_eV": 12.53, "interband_onset_eV": null, "reflectance_percent": {"450 nm": 49, "550 nm": 48, "633 nm": 45, "650 nm": 44}, "permittivity_at_633_nm": {"ε1": 7.8, "ε2": 16}, "interband_ε2": {"0.5 eV": 31, "0.75 eV": 27, "1 eV": 22, "1.25 eV": 15, "1.5 eV": 12, "2 eV": 16, "3 eV": 19, "5 eV": 6.6}, "colour_CIELAB": {"L*": 75, "a*": -2, "b*": -3, "C*": 3}, "sunlight_absorbed_by_an_opaque_piece_percent": 48, "daylight_through_a_10_nm_film_percent": 24, "width_of_hyperbolic_range_eV": 0.0, "absorption_of_a_small_sphere_in_water_um2_per_um3": {"400 to 700 nm": 12, "700 to 1350 nm": 7.7}, "mean_interband_ε2_from_800_to_2500_nm": 21}, "structure": {"cell": {"a": 3.54, "c": 7.658}, "sites": [["Y", "2g", 0, 0, 0.2255], ["Fe", "1c", 0.5, 0.5, 0], ["In", "1d", 0.5, 0.5, 0.5]], "relaxed_in": "r²SCAN", "starting_structure": "a guess, made by putting other elements into a structure that a learned potential had relaxed, and scaling its cell"}, "ground_state": {"method": "r²SCAN", "program": "dft", "energy_above_hull_meV_per_atom": 168, "magnetic_order": "ferromagnetic"}, "notes_on_the_results": {"notes": ["The free electrons' plasma energy is 3.87 eV (4.2 across c and 3.0 along c). The plasmon is given for light polarised across c, where the crystal conducts best. That polarisation's ε₁ first rises through zero at 1.47 eV, but with an ε₂ of 11 that is too damped to count as a plasmon. The lowest zero that is sharp, or has little loss, is the plasmon at 12.53 eV.", "Up to 8 eV, the mean ε₂ of the transitions between bands has a local peak of 20 at 2.4 eV. For light polarised across c, the ε₂ of the transitions between bands is already over 1 at 0.3 eV, the lowest energy that is looked at, so no onset is given. A clear window, in which it stays under 1 just above the plasmon, is looked for only where the plasmon lies under 5 eV.", "At 633 nm, depending on the polarisation, it reflects 44% across c and 46% along c, a contrast of 3 points by the unrounded values.", "Between 0.5 and 5 eV, a small sphere of it in water absorbs with its most prominent peak at 1.48 eV, where its cross-section for each volume is 10 μm² per μm³ and ε is 0.29 + 11i for the polarisation that absorbs most. By 5 eV that cross-section has risen further, to 81. The sphere's plasmon needs ε₁ near −3.5 and a small ε₂.", "From 0.89 eV to 1.46 eV, ε₁ is negative for one polarisation and positive for another, and that is the widest of several such stretches. But to count as hyperbolic it has to be larger in size than ε₂ in both, and no such range is 0.05 eV wide. Within that stretch it comes nearest at 1.24 eV, where ε is −6.6 + 16i across c and 7.6 + 17i along c."]}, "run_times": {"this_property": ["r²SCAN single point with independent-particle optics (4 atoms, 2,704 k-points, 1,352-point k-mesh for the optics, 71 bands, k·p interpolation between the k-points, spin-polarised): 2.2 min on 4 vCPUs (AMD EPYC)."]}}